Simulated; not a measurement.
{"material": "monolayer MoSSe (S side down) on Ru(10-11)", "family": "contacts to monolayer semiconductors", "design": {"channel": "S-down-MoSSe", "contact": "Ru", "face": "(10-11)"}, "system": "monolayer MoSSe (S side down) on Ru(10-11)", "channel": "MoSSe (S side down)", "contact": "Ru", "contact_structure": "hcp", "contact_face": "(10-11)", "method": "One unstrained sheet on a slab of the contact, relaxed in r²SCAN+rVV10 by our DFT code, with 0.1 eV of Gaussian smearing, from a structure that the learned potential PET-MAD had chosen and relaxed. The free sheet's HSE06 band edges, with spin–orbit shifts from r²SCAN in VASP, are placed by the electrostatic potential at the sheet's innermost atoms. The values are the cells' weighted mean.", "check_against_measurements": {"summary": "Against published spectra of 18 monolayers on clean conductors (such as those of Bruix et al.), hole barriers were 0.20 eV off (root mean square, and 0.64 at worst), and the change from one channel to another 0.13 eV off, while three monolayer transistors' electron barriers (Xing et al. and Liu et al.) were 0.16 to 0.63 eV under the calculated ones. The change from one contact to another is much less sure: in those spectra it was 0.23 eV off, no better than predicting no change (0.20), and in devices, mostly of thicker flakes that were calculated as one sheet, it was 0.34 eV off against 0.42, a gain that rests on one laboratory's series, with only 5 of 14 large calculated changes measured at half their size or more. One more measured contact gave no result, as its relaxation didn't settle. A later comparison, with one spectrum each of MoSSe, WSSe, PtTe₂, phosphorene, arsenene and PbI₂ (such as that of Sakano et al.), was worse: their hole barriers were 0.38 eV off (0.73 for phosphorene), and a change of channel 0.41 eV, against 0.73 for predicting none. Beyond those, only the dichalcogenides of Mo and W, PtSe₂, InSe and GaSe were compared. The other properties, the metallic compounds and most of the other contacts weren't.", "properties": {"electron barrier": {"bar": "missed, with an error of 0.23 eV in a change of contact in spectra, against 0.20 for predicting no change, though it met the bar in devices and, over all the spectra, for a change of channel", "least_change_taken_as_resolved": "0.45 eV"}, "hole barrier": {"bar": "missed, with an error of 0.23 eV in a change of contact in spectra, against 0.20 for predicting no change, though it met the bar in devices and, over all the spectra, for a change of channel", "least_change_taken_as_resolved": "0.45 eV"}}, "failed": {"a barrier's change between two contacts, against spectra": "an error in a change of 0.23 eV, against a bar of 0.40 and 0.20 for predicting no change, though it beat that against devices"}}, "limits": "This is an ideal, clean and static contact to an undoped sheet, unlike a metal that is evaporated straight onto one. The free sheet's edges are moved rigidly, which leaves out the contact's screening of the gap and the mixing of their states. Barriers read from transistors can be far lower. Only pure Fe, Co and Ni have spin, and no charge density wave is looked for, though a contact's free top layer can relax into one. The sheet can shift one thin slab's work function by up to about 0.3 eV.", "notes": ["its edges are moved with the potential at its middle, so once carriers enter a band that lies on one side, the barriers can be off by about 0.3 eV"], "caution": "Some of these results are doubtful; see the notes after them.", "definitions": "The electron barrier is the sheet's conduction edge less the Fermi level, and the hole barrier the Fermi level less its valence edge. The spacing is between the two facing planes of atoms. The work of separation parts the two without letting either relax.", "free_sheet": {"structure": "Janus 2H", "lattice_A": [3.237, 3.237], "ionisation_energy_eV": 6.376, "electron_affinity_eV": 4.429}, "values": {"electron_barrier_eV": 0.756, "hole_barrier_eV": 1.191, "work_function_of_slab_underside_eV": 5.002, "vacuum_level_change_on_adding_sheet_eV": -0.66, "rigid_work_of_separation_J_per_m2": 1.995, "spacing_between_outer_planes_A": 1.957}, "cells": [{"contact_thickness": "10 planes", "contact_strains": [0.0396, 0.0007], "area_A2": 54.43, "weight": 0.5, "values": {"electron_barrier_eV": 0.759, "hole_barrier_eV": 1.188, "work_function_of_slab_underside_eV": 5.017, "vacuum_level_change_on_adding_sheet_eV": -0.673, "rigid_work_of_separation_J_per_m2": 1.972, "spacing_between_outer_planes_A": 1.958}, "largest_force_eV_per_A": 0.023, "structure_from_learned_potential": {"cell_A": [[0.0, 5.606, 0.0], [-9.71, 0.0, 0.0], [0.0, 0.0, 27.662]], "symbols": ["Mo", "S", "Se", "Mo", "S", "Se", "Mo", "S", "Se", "Mo", "S", "Se", "Mo", "S", "Se", "Mo", "S", "Se", "Ru", "Ru", "Ru", "Ru", "Ru", "Ru", "Ru", "Ru", "Ru", "Ru", "Ru", "Ru", "Ru", "Ru", "Ru", "Ru", "Ru", "Ru", "Ru", "Ru", "Ru", "Ru", "Ru", "Ru", "Ru", "Ru", "Ru", "Ru", "Ru", "Ru", "Ru", "Ru", "Ru", "Ru", "Ru", "Ru", "Ru", "Ru", "Ru", "Ru"], "positions_A": [[-7.413, 3.863, 18.933], [-7.421, 5.692, 17.354], [-7.336, 5.717, 20.632], [-8.982, 6.648, 18.993], [-9.049, 8.503, 17.484], [-9.01, 8.536, 20.662], [-4.172, 3.824, 18.8], [-4.172, 5.77, 17.254], [-4.149, 5.697, 20.472], [-5.806, 6.648, 18.86], [-5.899, 8.505, 17.177], [-5.751, 8.516, 20.527], [-0.942, 3.849, 18.976], [-0.84, 5.698, 17.442], [-0.961, 5.746, 20.624], [-2.518, 6.691, 18.855], [-2.465, 8.599, 17.264], [-2.619, 8.516, 20.562], [0.037, 0.002, 15.288], [0.112, 2.802, 15.288], [-4.791, 1.405, 15.322], [-4.782, 4.208, 15.406], [-7.042, 0.004, 15.033], [-6.987, 2.805, 14.983], [-2.152, 1.434, 15.0], [-2.154, 4.16, 15.014], [-8.585, 4.204, 13.372], [-8.585, 1.402, 13.372], [-3.73, 5.606, 13.372], [-3.73, 2.803, 13.372], [-5.97, 4.204, 13.023], [-5.97, 1.402, 13.023], [-1.115, 0.0, 13.023], [-1.115, 2.803, 13.023], [-7.46, 2.803, 11.32], [-7.46, 5.606, 11.32], [-2.606, 4.204, 11.32], [-2.606, 1.402, 11.32], [-4.846, 2.803, 10.975], [-4.846, 0.0, 10.975], [-9.7, 4.204, 10.975], [-9.7, 1.402, 10.975], [-6.336, 1.402, 9.257], [-6.336, 4.204, 9.257], [-1.481, 2.803, 9.257], [-1.481, 5.606, 9.257], [-3.721, 1.402, 8.94], [-3.721, 4.204, 8.94], [-8.576, 2.803, 8.94], [-8.576, 0.0, 8.94], [-5.211, 5.606, 7.29], [-5.211, 2.803, 7.29], [-0.356, 1.402, 7.29], [-0.356, 4.204, 7.29], [-2.596, 0.0, 7.0], [-2.596, 2.803, 7.0], [-7.451, 1.402, 7.0], [-7.451, 4.204, 7.0]]}, "structure_after_dft": {"cell_A": [[0.0, 5.606, 0.0], [-9.71, 0.0, 0.0], [0.0, 0.0, 27.662]], "symbols": ["Mo", "S", "Se", "Mo", "S", "Se", "Mo", "S", "Se", "Mo", "S", "Se", "Mo", "S", "Se", "Mo", "S", "Se", "Ru", "Ru", "Ru", "Ru", "Ru", "Ru", "Ru", "Ru", "Ru", "Ru", "Ru", "Ru", "Ru", "Ru", "Ru", "Ru", "Ru", "Ru", "Ru", "Ru", "Ru", "Ru", "Ru", "Ru", "Ru", "Ru", "Ru", "Ru", "Ru", "Ru", "Ru", "Ru", "Ru", "Ru", "Ru", "Ru", "Ru", "Ru", "Ru", "Ru"], "positions_A": [[-7.363, 3.876, 18.885], [-7.396, 5.699, 17.319], [-7.305, 5.717, 20.599], [-8.941, 6.643, 18.951], [-9.012, 8.504, 17.448], [-8.966, 8.538, 20.624], [-4.104, 3.817, 18.742], [-4.156, 5.778, 17.218], [-4.116, 5.691, 20.436], [-5.791, 6.645, 18.822], [-5.853, 8.508, 17.127], [-5.697, 8.523, 20.476], [-0.912, 3.834, 18.94], [-0.82, 5.697, 17.421], [-0.935, 5.746, 20.584], [-2.498, 6.701, 18.801], [-2.391, 8.598, 17.188], [-2.579, 8.512, 20.53], [-0.009, -0.008, 15.287], [0.091, 2.801, 15.279], [-4.815, 1.413, 15.335], [-4.792, 4.204, 15.415], [-7.076, -0.001, 15.022], [-7.009, 2.797, 14.962], [-2.192, 1.463, 14.999], [-2.182, 4.135, 14.999], [-8.585, 4.204, 13.373], [-8.585, 1.402, 13.373], [-3.73, 5.606, 13.373], [-3.73, 2.803, 13.373], [-5.97, 4.204, 13.019], [-5.97, 1.402, 13.019], [-1.115, 0.0, 13.019], [-1.115, 2.803, 13.019], [-7.46, 2.803, 11.338], [-7.46, 5.606, 11.338], [-2.606, 4.204, 11.338], [-2.606, 1.402, 11.338], [-4.846, 2.803, 10.984], [-4.846, 0.0, 10.984], [-9.7, 4.204, 10.984], [-9.7, 1.402, 10.984], [-6.336, 1.402, 9.284], [-6.336, 4.204, 9.284], [-1.481, 2.803, 9.284], [-1.481, 5.606, 9.284], [-3.721, 1.402, 8.946], [-3.721, 4.204, 8.946], [-8.576, 2.803, 8.946], [-8.576, 0.0, 8.946], [-5.211, 5.606, 7.335], [-5.211, 2.803, 7.335], [-0.356, 1.402, 7.335], [-0.356, 4.204, 7.335], [-2.596, 0.0, 7.047], [-2.596, 2.803, 7.047], [-7.451, 1.402, 7.047], [-7.451, 4.204, 7.047]]}}, {"contact_thickness": "12 planes", "contact_strains": [0.0396, 0.0007], "area_A2": 54.43, "weight": 0.5, "values": {"electron_barrier_eV": 0.753, "hole_barrier_eV": 1.194, "work_function_of_slab_underside_eV": 4.988, "vacuum_level_change_on_adding_sheet_eV": -0.648, "rigid_work_of_separation_J_per_m2": 2.018, "spacing_between_outer_planes_A": 1.956}, "largest_force_eV_per_A": 0.023, "structure_from_learned_potential": {"cell_A": [[0.0, 5.606, 0.0], [-9.71, 0.0, 0.0], [0.0, 0.0, 29.695]], "symbols": ["Mo", "S", "Se", "Mo", "S", "Se", "Mo", "S", "Se", "Mo", "S", "Se", "Mo", "S", "Se", "Mo", "S", "Se", "Ru", "Ru", "Ru", "Ru", "Ru", "Ru", "Ru", "Ru", "Ru", "Ru", "Ru", "Ru", "Ru", "Ru", "Ru", "Ru", "Ru", "Ru", "Ru", "Ru", "Ru", "Ru", "Ru", "Ru", "Ru", "Ru", "Ru", "Ru", "Ru", "Ru", "Ru", "Ru", "Ru", "Ru", "Ru", "Ru", "Ru", "Ru", "Ru", "Ru", "Ru", "Ru", "Ru", "Ru", "Ru", "Ru", "Ru", "Ru"], "positions_A": [[-12.228, 3.89, 20.887], [-12.176, 5.8, 19.298], [-12.329, 5.716, 22.594], [-13.882, 6.631, 20.832], [-13.882, 8.575, 19.286], [-13.858, 8.503, 22.505], [-8.983, 3.847, 21.026], [-9.05, 5.702, 19.517], [-9.01, 5.736, 22.695], [-10.652, 6.656, 21.008], [-10.549, 8.504, 19.474], [-10.671, 8.552, 22.657], [-5.806, 3.848, 20.891], [-5.899, 5.704, 19.21], [-5.751, 5.715, 22.558], [-7.414, 6.669, 20.966], [-7.422, 8.497, 19.387], [-7.336, 8.523, 22.664], [0.113, -0.001, 17.319], [0.037, 2.805, 17.32], [-4.781, 1.406, 17.435], [-4.79, 4.208, 17.353], [-6.987, 0.002, 17.014], [-7.043, 2.807, 17.064], [-2.154, 1.356, 17.044], [-2.152, 4.237, 17.031], [-8.585, 4.204, 15.404], [-8.585, 1.402, 15.404], [-3.73, 5.606, 15.404], [-3.73, 2.803, 15.404], [-5.97, 4.204, 15.057], [-5.97, 1.402, 15.057], [-1.115, 0.0, 15.057], [-1.115, 2.803, 15.057], [-7.46, 2.803, 13.345], [-7.46, 5.606, 13.345], [-2.606, 4.204, 13.345], [-2.606, 1.402, 13.345], [-4.846, 2.803, 12.995], [-4.846, 0.0, 12.995], [-9.7, 4.204, 12.995], [-9.7, 1.402, 12.995], [-6.336, 1.402, 11.332], [-6.336, 4.204, 11.332], [-1.481, 2.803, 11.332], [-1.481, 5.606, 11.332], [-3.721, 1.402, 10.98], [-3.721, 4.204, 10.98], [-8.576, 2.803, 10.98], [-8.576, 0.0, 10.98], [-5.211, 5.606, 9.254], [-5.211, 2.803, 9.254], [-0.356, 1.402, 9.254], [-0.356, 4.204, 9.254], [-2.596, 0.0, 8.94], [-2.596, 2.803, 8.94], [-7.451, 1.402, 8.94], [-7.451, 4.204, 8.94], [-4.086, 4.204, 7.292], [-4.086, 1.402, 7.292], [-8.941, 5.606, 7.292], [-8.941, 2.803, 7.292], [-1.471, 4.204, 7.0], [-1.471, 1.402, 7.0], [-6.326, 5.606, 7.0], [-6.326, 2.803, 7.0]]}, "structure_after_dft": {"cell_A": [[0.0, 5.606, 0.0], [-9.71, 0.0, 0.0], [0.0, 0.0, 29.695]], "symbols": ["Mo", "S", "Se", "Mo", "S", "Se", "Mo", "S", "Se", "Mo", "S", "Se", "Mo", "S", "Se", "Mo", "S", "Se", "Ru", "Ru", "Ru", "Ru", "Ru", "Ru", "Ru", "Ru", "Ru", "Ru", "Ru", "Ru", "Ru", "Ru", "Ru", "Ru", "Ru", "Ru", "Ru", "Ru", "Ru", "Ru", "Ru", "Ru", "Ru", "Ru", "Ru", "Ru", "Ru", "Ru", "Ru", "Ru", "Ru", "Ru", "Ru", "Ru", "Ru", "Ru", "Ru", "Ru", "Ru", "Ru", "Ru", "Ru", "Ru", "Ru", "Ru", "Ru"], "positions_A": [[-12.222, 3.913, 20.819], [-12.112, 5.817, 19.213], [-12.304, 5.723, 22.549], [-13.831, 6.638, 20.763], [-13.887, 8.597, 19.246], [-13.838, 8.508, 22.459], [-8.957, 3.853, 20.976], [-9.026, 5.713, 19.474], [-8.981, 5.748, 22.65], [-10.634, 6.654, 20.964], [-10.542, 8.515, 19.442], [-10.662, 8.566, 22.608], [-5.808, 3.856, 20.85], [-5.873, 5.713, 19.157], [-5.711, 5.735, 22.502], [-7.378, 6.693, 20.911], [-7.41, 8.513, 19.344], [-7.322, 8.534, 22.628], [0.095, -0.003, 17.304], [-0.0, 2.796, 17.315], [-4.791, 1.397, 17.448], [-4.811, 4.22, 17.358], [-7.012, -0.01, 16.994], [-7.075, 2.799, 17.048], [-2.183, 1.338, 17.026], [-2.19, 4.259, 17.028], [-8.585, 4.204, 15.393], [-8.585, 1.402, 15.393], [-3.73, 5.606, 15.393], [-3.73, 2.803, 15.393], [-5.97, 4.204, 15.052], [-5.97, 1.402, 15.052], [-1.115, 0.0, 15.052], [-1.115, 2.803, 15.052], [-7.46, 2.803, 13.358], [-7.46, 5.606, 13.358], [-2.606, 4.204, 13.358], [-2.606, 1.402, 13.358], [-4.846, 2.803, 13.006], [-4.846, 0.0, 13.006], [-9.7, 4.204, 13.006], [-9.7, 1.402, 13.006], [-6.336, 1.402, 11.349], [-6.336, 4.204, 11.349], [-1.481, 2.803, 11.349], [-1.481, 5.606, 11.349], [-3.721, 1.402, 10.994], [-3.721, 4.204, 10.994], [-8.576, 2.803, 10.994], [-8.576, 0.0, 10.994], [-5.211, 5.606, 9.286], [-5.211, 2.803, 9.286], [-0.356, 1.402, 9.286], [-0.356, 4.204, 9.286], [-2.596, 0.0, 8.955], [-2.596, 2.803, 8.955], [-7.451, 1.402, 8.955], [-7.451, 4.204, 8.955], [-4.086, 4.204, 7.342], [-4.086, 1.402, 7.342], [-8.941, 5.606, 7.342], [-8.941, 2.803, 7.342], [-1.471, 4.204, 7.05], [-1.471, 1.402, 7.05], [-6.326, 5.606, 7.05], [-6.326, 2.803, 7.05]]}}], "notes_on_the_results": {"notes": ["the sheet is polar, so its ionisation energy and affinity are those of the side that faces the contact; on the free sheet's far side the vacuum level differs from that side's by −0.74 eV, in r²SCAN", "the sheet is chemically bound, by over 1 J/m², so mixed states may lie in its gap, and the barriers only say where the free sheet's edges would lie"]}, "run_times": ["starting structure from the learned potential PET-MAD, 2 runs (58 to 66 atoms): 39 to 54 s each on 16 vCPUs (AMD EPYC, Intel Xeon).", "r²SCAN+rVV10 relaxation in our DFT code, 2 runs (58 to 66 atoms): 203 to 317 s each on 16 vCPUs (AMD EPYC).", "r²SCAN+rVV10 single point in our DFT code, 2 runs (58 to 66 atoms): 210 to 353 s each on 16 vCPUs (AMD EPYC).", "r²SCAN+rVV10 single points on the whole and its two parts in our DFT code, 2 runs (58 to 66 atoms): 102 to 173 s each on 16 vCPUs (AMD EPYC)."]}